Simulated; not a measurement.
{"formula": "C24H23NO5S", "space_group": "P1", "property": "orbital make-up of the electronic states", "method": {"name": "r²SCAN+rVV10, with Löwdin's projections of the states", "program": "our DFT code", "known_error": "In our tests on 61 crystals, our DFT code and VASP agreed within 0.05 eV on a centre and 1 point on a share nine times in ten, but another choice of orbitals often changes a share by 10 to 60% of itself, and typically moves a centre by 0.1 eV, or by 0.3 for an early metal's d and 0.7 for a metal's p."}, "notes": ["Our DFT code projects the states on free atoms' orbitals, made orthogonal by Löwdin's method, and our own script averages over energy, so counts and shares are approximate.", "A shell's centre is the mean energy of the middle 80% of its filled states, over all its element's atoms, and its marks are the means around their 10% and 90% points. Its count includes its share of the bonds, so a formally empty shell has one too.", "Energies are from the valence-band top, and states are counted down to −12 eV. A shell may have gaps between its marks, so its centre is a mean and needn't be a level. Weight in a distant band can pull a mark far out, and the centre too.", "The shares of the highest filled and the lowest empty state are means over any states that are degenerate with them. Those within 0.3 eV can differ, since a flatter band nearby can outweigh that state.", "The rest of the states lies in shells that aren't named, such as most elements' outer s, or in no orbital, as between the atoms.", "The remaining notes are on the crystal's structure and ground state.", "In a crystal of molecules, the gap in r²SCAN+rVV10 was typically 35 to 45% narrower than by G₀W₀ in our tests."], "caution": "Some of these results are doubtful; see the notes after them.", "structure": {"cell": {"a": 7.767, "b": 8.175, "c": 8.529, "alpha": 77.18, "beta": 74.53, "gamma": 87.46}, "sites": [["C", "1a", 0, 0, 0], ["C", "1a", 0.0007, 0.8272, 0.0626], ["C", "1a", 0.0521, 0.7664, 0.2093], ["C", "1a", 0.054, 0.109, 0.0819], ["C", "1a", 0.0724, 0.5239, 0.6609], ["C", "1a", 0.0802, 0.1378, 0.4986], ["C", "1a", 0.1098, 0.8771, 0.2873], ["C", "1a", 0.1128, 0.0503, 0.2248], ["C", "1a", 0.1427, 0.2712, 0.5705], ["C", "1a", 0.1712, 0.1721, 0.31], ["C", "1a", 0.3394, 0.504, 0.9691], ["C", "1a", 0.4111, 0.5502, 0.0882], ["C", "1a", 0.4322, 0.3763, 0.9049], ["C", "1a", 0.4714, 0.9399, 0.7815], ["C", "1a", 0.5579, 0.4581, 0.1142], ["C", "1a", 0.5914, 0.8839, 0.3497], ["C", "1a", 0.6003, 0.7598, 0.2601], ["C", "1a", 0.6065, 0.844, 0.5131], ["C", "1a", 0.6035, 0.9798, 0.6092], ["C", "1a", 0.6284, 0.5928, 0.3314], ["C", "1a", 0.6329, 0.6768, 0.5845], ["C", "1a", 0.6456, 0.5535, 0.4946], ["C", "1a", 0.6532, 0.4552, 0.2401], ["C", "1a", 0.793, 0.9937, 0.6245], ["H", "1a", 0.044, 0.6324, 0.2615], ["H", "1a", 0.0486, 0.2433, 0.035], ["H", "1a", 0.0548, 0.478, 0.7944], ["H", "1a", 0.1231, 0.018, 0.5614], ["H", "1a", 0.1387, 0.2991, 0.2534], ["H", "1a", 0.1511, 0.8274, 0.4004], ["H", "1a", 0.211, 0.5635, 0.6007], ["H", "1a", 0.2237, 0.5625, 0.9336], ["H", "1a", 0.3157, 0.17, 0.2943], ["H", "1a", 0.3546, 0.6451, 0.1562], ["H", "1a", 0.3367, 0.9238, 0.7707], ["H", "1a", 0.4063, 0.3199, 0.8099], ["H", "1a", 0.4681, 0.0412, 0.8468], ["H", "1a", 0.5081, 0.8253, 0.8576], ["H", "1a", 0.5683, 0.0981, 0.5369], ["H", "1a", 0.5789, 1.0141, 0.2901], ["H", "1a", 0.5954, 0.795, 0.1312], ["H", "1a", 0.6467, 0.6442, 0.7106], ["H", "1a", 0.6691, 0.4248, 0.5501], ["H", "1a", 0.8339, 0.2086, 0.4435], ["H", "1a", 0.9113, 0.7755, 0.8902], ["H", "1a", 0.9545, 0.0476, 0.889], ["H", "1a", 0.9806, 0.6253, 0.6392], ["O", "1a", 0.0235, 0.3921, 0.5925], ["O", "1a", 0.2881, 0.2695, 0.5979], ["O", "1a", 0.7488, 0.3347, 0.2741], ["O", "1a", 0.8549, 0.883, 0.7181], ["O", "1a", 0.9503, 0.7147, 0.9872], ["N", "1a", 0.8888, 0.128, 0.5263], ["S", "1a", 0.606, 0.3117, -0.0101]], "relaxed_in": "r²SCAN+rVV10", "starting_structure": "a measured one from the Crystallography Open Database"}, "values": {"filled_shells": {"C 2p": {"electrons_per_atom": 2.7, "centre_eV": -5.09, "lower_mark_eV": -9.4, "upper_mark_eV": -1.3}, "H 1s": {"electrons_per_atom": 0.7, "centre_eV": -5.87, "lower_mark_eV": -10.0, "upper_mark_eV": -3.2}, "O 2p": {"electrons_per_atom": 4.5, "centre_eV": -4.19, "lower_mark_eV": -8.2, "upper_mark_eV": -1.2}, "N 2p": {"electrons_per_atom": 3.7, "centre_eV": -5.78, "lower_mark_eV": -10.3, "upper_mark_eV": -1.2}, "S 3p": {"electrons_per_atom": 3.7, "centre_eV": -3.66, "lower_mark_eV": -7.6, "upper_mark_eV": -1.4}}, "shares_within_0.3_eV_of_the_valence_band_top_percent": {"C 2p": 75, "O 2p": 21, "H 1s": 2, "the rest": 1}, "shares_within_0.3_eV_of_the_conduction_band_bottom_percent": {"C 2p": 71, "O 2p": 16, "S 3p": 8, "H 1s": 1, "the rest": 4}, "shares_of_the_highest_filled_state_percent": {"C 2p": 76, "O 2p": 21, "H 1s": 2, "the rest": 1}, "shares_of_the_lowest_empty_state_percent": {"C 2p": 71, "O 2p": 16, "S 3p": 8, "H 1s": 1, "the rest": 4}}, "ground_state": {"method": "r²SCAN+rVV10", "program": "our DFT code", "energy_above_hull_meV_per_atom": 184, "magnetic_order": "none"}, "notes_on_the_results": {"notes": ["What a shell has below the lowest energy that is counted, as in the 2s bands of N, O and F, is left out, so its count can be short. That limit may run through a band here, so the marks and centres of N 2p may depend on it.", "The remaining notes are on the crystal's structure and ground state.", "Its volume ends 8% smaller than in the measured structure from which it began. The calculation leaves out thermal and zero-point expansion."]}, "run_times": {"this_property": ["Our DFT code, r²SCAN+rVV10 single point with density of states (54 atoms, 48 k-points, 392-point k-mesh for the density of states): 3.5 min on 16 vCPUs (AMD EPYC)."]}}